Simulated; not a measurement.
{"formula": "Ti5Si2C3", "space_group": "R-3m", "property": "surface energy and work function", "of": {"face": "(0 1 -1 2)", "termination": "Si, with Ti at 0.64 Å, Ti at 1.11 Å, C at 1.39 Å and TiC at 2.12 Å beneath it as cut"}, "method": {"name": "r²SCAN on a slab", "program": "dft", "known_error": "In our r²SCAN tests, work functions were 0.2 eV too low on average and up to 0.7 (37 faces of 16 crystals), and five elements' mean surface energies within 21% of measurement; compounds' are untested."}, "notes": ["The surface stress is rough: in our test on one face of a metal, it went from 0.8 to 1.9 N/m with the mesh and the thickness.", "The cut isn't flat, but goes round some atoms.", "The cut breaks 34.1 Ti–Ti (2.92 to 3.06 Å), 12.8 Ti–C (2.09 to 2.18 Å) and 8.5 Ti–Si (2.69 Å) bonds per nm², for the two new faces together.", "The slab is bare and stoichiometric. A learned potential (PET-OMat) chose its cut and starting positions, from which r²SCAN relaxed it. A reconstruction may have been missed, and no other thickness was tried."], "structure": {"cell": {"a": 3.06, "c": 45.691}, "sites": [["Ti", "3a", 0, 0, 0], ["Ti", "6c", 0, 0, 0.1921], ["Ti", "6c", 0, 0, 0.2809], ["Si", "6c", 0, 0, 0.0967], ["C", "3b", 0, 0, 0.5], ["C", "6c", 0, 0, 0.3614]], "relaxed_in": "r²SCAN", "starting_structure": "a calculated one, made by putting other elements into a structure from the Materials Project or the Crystallography Open Database and relaxing it with the learned potential PET-OMat", "slab": {"atoms": 40, "thickness_A": 10.5, "surface_cell": {"a": 3.06, "b": 15.33, "gamma": 90.0}}}, "values": {"surface_energy_J_per_m2": 2.01, "work_function_eV": 4.06, "tensile_surface_stress_averaged_over_directions_N_per_m": 1.9, "outer_atoms_move_out_from_slab_middle_A": {"Si": -0.29}}, "ground_state": {"method": "r²SCAN", "program": "dft", "energy_above_hull_meV_per_atom": 13, "magnetic_order": "none"}, "run_times": {"this_property": ["The learned potential PET-OMat, first guess at the structure, which DFT may not use (10 atoms): 8 s on 4 vCPUs (Intel Xeon).", "The learned potential PET-OMat, screening and relaxations of candidate slabs, 3 runs (at most 112 atoms): from 47 s (1 face) to 5.9 min (14 faces) on 16 vCPUs (AMD EPYC), summing to 8.3 min.", "r²SCAN relaxation in a fixed cell, 2 runs (40 atoms, 36 k-points, cell with vacuum): 34 s (6 steps) and 80 s (5 steps) on 16 vCPUs (AMD EPYC).", "r²SCAN single point, 4 runs: from 23 s (10 atoms, 1,800 k-points) to 95 s (40 atoms, 72 k-points, cell with vacuum) on 16 vCPUs (AMD EPYC), summing to 3.2 min.", "r²SCAN relaxation in a fixed cell (20 atoms, 84 k-points, cell with vacuum, 5 steps): 60 s on 4 vCPUs (AMD EPYC 9R45).", "r²SCAN relaxation in a fixed cell (20 atoms, 84 k-points, cell with vacuum, 5 steps): 20 s on 16 vCPUs (AMD EPYC).", "r²SCAN single point, 2 runs (20 atoms): 79 s (198 k-points, cell with vacuum) and 2.6 min (990 k-points) on 4 vCPUs.", "r²SCAN single point (20 atoms, 198 k-points, cell with vacuum): 32 s on 16 vCPUs (AMD EPYC).", "Together these used 4.1 vCPU-hours.", "These runs were for 4 cuts of its faces together."]}}